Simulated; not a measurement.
{"formula": "Cu2HgSnSe4", "space_group": "I-42m", "property": "phonon-limited electrical resistivity", "method": {"name": "An attempt at harmonic phonons and their coupling to the electrons by linear response in PBEsol, with spin–orbit coupling, and then at the Boltzmann equation, whose result our own script scales to the converged plasma energy", "program": "dft"}, "notes": ["The second relaxation has no spin–orbit coupling.", "It's in PBEsol since we don't run r²SCAN's linear response with spin–orbit coupling.", "The remaining notes are on the crystal's structure and ground state.", "r²SCAN puts Cu's and Ag's filled d levels too high, so such a compound's gap is typically 0.6 to 1.1 eV too narrow, and can close."], "caution": "Some of these results are doubtful; see the notes after them.", "values": {"resistivity_300K_microohm_cm": null}, "structure": {"cell": {"a": 5.864, "c": 11.482}, "sites": [["Cu", "4d", 0, 0.5, 0.25], ["Hg", "2a", 0, 0, 0], ["Sn", "2b", 0, 0, 0.5], ["Se", "8i", 0.2425, 0.2425, 0.3582]], "relaxed_in": "r²SCAN", "starting_structure": "a measured one from the Crystallography Open Database"}, "ground_state": {"method": "r²SCAN", "program": "dft", "energy_above_hull_meV_per_atom": 0, "magnetic_order": "none"}, "notes_on_the_results": {"notes": ["No value is given. It is a semimetal or a poor metal, with a plasma energy of 0.5 eV in PBEsol, whose few carriers depend too much on the functional and the mesh. There were 2 runs, in which the phonons' mesh, the k-points and the Fermi surface's mesh stood for supercells of the following widths. At 11, 34 and 91 Å, some phonons came out imaginary between the calculated wavevectors. At 16, 33 and 98 Å, the plasma energy was too low, and λ was 0.031.", "The run's numbers follow all the same. They may be far off.", "The DFT code relaxed the crystal again in PBEsol, where its volume is 2.2% smaller. Linear response gave its harmonic phonons and their coupling to the electrons, with spin–orbit coupling, on a mesh that stands for a supercell 16 Å wide. The electrons' smearing of 0.4 eV, with which the phonons were calculated, can hide a weak charge-density wave. For the sums over the Fermi surface, the phonons and their coupling were interpolated onto a much denser mesh.", "By the Boltzmann equation, phonons give a perfect crystal 153 μΩ cm at 300 K, as the inverse of its mean conductivity. It is 146 in the plane of a and b, and 168 along c.", "Carriers, in PBEsol: a plasma energy of 0.48 eV, 0.04 states per eV per atom at the Fermi level, and a root mean square speed of 0.24 × 10⁶ m/s. The plasma energy is a root mean square over directions. It is 0.504 in the plane of a and b, and 0.444 along c.", "Scattering: λ = 0.03, and λ_tr = 0.05 with each collision counted by how much it turns the current. Half of λ_tr comes from phonons under 16.6 meV. The lifetime, by Drude's formula, is 136 fs.", "In μΩ cm, the resistivity is 1207 λ_tr over the square of the plasma energy in eV, times 0.97 for how fully 300 K excites the phonons, and times 0.67 for the rest: the current favours the states that scatter least, and the bands change within kT of the Fermi level. With only the temperature and the phonons' excitation changed, as in Ziman's formula, it rises by 0.356% per K at 300 K, and falls to 26.6 μΩ cm at 77 K, where that formula errs high. Half of the resistivity at 77 K comes from phonons under 13.4 meV.", "The mean free path, weighted by the current, is 40.1 nm. A square wire 8 nm wide along a, the best of three directions at right angles, would have 589 μΩ cm, if its walls scatter every electron diffusely. Wires in other directions may differ: in our two tests on cubic metals, they gave up to 7% more in NiAl, and about twice as much in ReO₃.", "By Drude's formula, the resistivity is scaled from the plasma energy on the Fermi surface's mesh to the converged one. The mean free path isn't scaled, and its change with the mesh isn't given. With an eighth of the points on the mesh for the Fermi surface, the resistivity comes out 1% higher, and changes by up to 3% along single directions, and the wire's differs by 1%. The density of states on the mesh for the Fermi surface is 4% above the converged one, so λ is probably about as much too high. The figure that is given for the states at the Fermi level is the converged one, and not the mesh's. These numbers are from the run at 16, 33 and 98 Å. At q = (0.5, 0, 0.5) in the reciprocal axes of the cell that is given, where a distortion would double the primitive cell, the phonons are merely interpolated, so an instability there could be missed."], "on_the_method": {"known_error": "In our tests on 16 heavy metals it gave 0.6 to 1.3 times the measured resistivities, and typically 0.85 times. Those runs had passed the checks that this one failed."}}, "run_times": {"this_property": ["PBEsol single point, 2 runs (8 atoms): 7 s (75 k-points) and 19 s (432 k-points) on 4 vCPUs (AMD EPYC).", "PBEsol relaxation (8 atoms, 200 k-points, 5 steps): 20 s on 4 vCPUs (AMD EPYC).", "PBEsol+SOC DFPT electron–phonon coupling with its ground state, Boltzmann resistivity and Eliashberg equations, stopped early after an imaginary phonon (8 atoms, 243 k-points, 9-point q-mesh): 13 h on 60 vCPUs (Intel Xeon).", "PBEsol+SOC DFPT electron–phonon coupling with its ground state, Boltzmann resistivity and Eliashberg equations (8 atoms, 128 k-points, 16-point q-mesh, 3,456-point fine k- and q-mesh): 5.5 h on 60 vCPUs (AMD EPYC).", "Together these used 1116 vCPU-hours."]}}